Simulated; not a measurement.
{"material": "amorphous SiO₂/largely crystalline HfO₂ with an oxide layer of 75% Gd and 25% Lu", "family": "dipole layers between amorphous silica and largely crystalline hafnia", "design": {"dopant": "Gd", "codopant": "Lu", "share": 25}, "added_cations_1e14_per_cm2": {"Gd": 5.44, "Lu": 1.81}, "method": "Learned potentials made this structure. NEP89 quenched the two films, and PET-MAD relaxed them, and then, with every mass set to 25 u, melted the middle of the stack at 5000 K, held it at 3200 K for 4.5 ps, cooled it to 1400 K in 9 ps and then to 100 K, and relaxed it. r²SCAN in VASP at 420 eV (PAW, Γ point, dipole correction) then relaxed it for up to 12 steps, towards 0.12 eV/Å. Atoms tagged 0 stayed where the potentials put them, and those tagged 2 moved as one body. A threshold shift is the vacuum step of a blank, which is the same stack with a layer of HfO₂, less this stack's. The learned potential is poor for open 4f shells, so it melted Y in place of Gd, and only the DFT relaxation tells the two apart. There Gd is trivalent, with its 4f electrons held in the core, so their levels are left out of the gap. Our DFT code has no PAW file of Eu, Gd or Yb with 4f in the core, so VASP calculated these cells. The undoped ones are our DFT code's.", "check_against_measurements": "This method missed its check: for six elements, differences between mean shifts were 0.32 V off, where 0.25 was allowed and predicting no change gives 0.44. That supports a large change's direction, and not its size. The other quantities are unchecked. Measured with Gd alone, in other stacks: about −0.35 V from a cap of unknown dose, though +0.11 V without the gate's silicon overlayer (Caraveo-Frescas et al., Applied Physics Letters, 2012). No measured shift was compared for Lu.", "limits": "There is no silicon channel, gate metal or fixed charge, and the layer was put at the interface by hand. The potentials have no explicit long-range electrostatics. PET-MAD's energies favour large dipoles more than r²SCAN's do, so it probably exaggerates differences between layers. The slab's free faces can set its gap. The melt's height is fixed by an assumed volume for each oxide, which the added thickness mostly repeats.", "note": "This is one small glass. Its step scatters from glass to glass by 0.6 to 1.2 V, depending on the layer, so only the mean of many is a prediction. A state's shares are of its weight inside VASP's PAW spheres, and another division would give other shares.", "zero_of_the_shifts": "The blank only adds HfO₂ to HfO₂, which should shift nothing, yet its vacuum step lies 0.26 ± 0.05 V from that of the stack with no layer, for an unknown cause. So the zero of these shifts is unsure by about that much, and those from the blank were mostly more negative than the measured ones.", "threshold_shift_of_all_cells_V": {"mean": -0.464, "standard_error": 0.085, "cells": 128, "mean_from_the_stack_with_no_layer": -0.2}, "r2SCAN": {"vacuum_step_hafnia_less_silica_eV": -0.953, "slab_gap_eV": 4.328, "highest_filled_state_shares": {"O": 0.9, "Si": 0.0, "Hf": 0.07, "Gd": 0.03, "Lu": 0.0}, "lowest_empty_state_shares": {"O": 0.14, "Si": 0.0, "Hf": 0.85, "Gd": 0.0, "Lu": 0.0}, "threshold_shift_V": -0.672, "largest_force_left_eV_per_angstrom": 0.402, "dopants": {"Gd": {"effective_coordination_number": 5.29, "oxygen_bond_angstrom": 2.258, "share_of_its_oxygens_on_Si": 0.44, "share_of_its_oxygens_on_Hf": 0.6}, "Lu": {"effective_coordination_number": 4.81, "oxygen_bond_angstrom": 2.182, "share_of_its_oxygens_on_Si": 0.5, "share_of_its_oxygens_on_Hf": 0.6}}, "Si_O_Si_bridges": 41, "oxygens_on_one_Si": 14, "O_O_bonds": 0}, "structure_from_the_learned_potentials": {"cell_angstrom": [10.5, 10.5, 29.0], "elements": "O Si O O O O O O O O O O O Si Si Si O O Si Si O O O O Si Si O Si Si O Si O Si O O O O Si O Si Si O O O Si O O O O O Si O O O O O O O Si O Si O Si O O Si Si Si Si O O O O Hf O O O Hf O O O Hf O O Hf O O Hf Hf O O Hf O O O O Hf O O O O Hf Hf O Hf O Hf Hf O Hf O O O Hf O O Hf O O Hf O O O Hf Hf O Hf O O O O Hf Hf O O Hf O O O O O Hf O O Gd Gd Gd Gd Gd O O O Lu O O Gd O O O O Lu O O O", "tags": "10011000111011110011001000001110011011000111110101101001111000011100110012112122211122112221111112212122222121121222112122112111221221122111222111111111111111111111", "positions_angstrom": [[0.143, 10.019, 11.777], [8.002, 7.991, 5.95], [7.133, 3.147, 7.321], [7.755, 6.822, 9.532], [1.786, 6.725, 13.149], [8.863, 3.274, 5.414], [6.727, 7.056, 5.564], [1.797, 2.548, 8.4], [0.785, 9.063, 16.361], [3.081, 9.128, 13.053], [5.141, 5.887, 10.01], [3.029, 1.208, 6.486], [0.29, 7.522, 11.275], [9.273, 6.907, 15.224], [0.654, 1.05, 11.86], [4.436, 1.124, 14.623], [7.755, 9.486, 5.289], [6.931, 1.698, 5.065], [3.488, 10.445, 12.268], [1.56, 5.857, 16.525], [6.109, 5.636, 7.697], [7.339, 0.576, 7.425], [0.619, 1.456, 10.307], [2.779, 5.827, 8.302], [5.842, 5.8, 6.109], [6.678, 1.872, 8.192], [9.803, 2.257, 7.869], [6.895, 0.259, 5.866], [3.284, 9.347, 9.45], [4.123, 2.728, 14.81], [2.774, 5.521, 12.642], [10.271, 7.116, 8.082], [10.006, 3.238, 6.551], [9.382, 9.537, 18.198], [3.822, 10.274, 10.675], [5.298, 10.439, 5.868], [7.208, 4.431, 9.808], [8.102, 3.244, 10.408], [10.113, 4.796, 6.997], [2.876, 5.554, 6.702], [8.895, 7.682, 8.74], [7.354, 1.961, 9.667], [7.893, 3.281, 11.997], [8.22, 7.66, 16.252], [0.312, 8.964, 10.538], [0.004, 2.005, 12.988], [8.03, 8.326, 7.535], [2.77, 5.513, 10.99], [1.516, 6.285, 6.117], [4.881, 4.198, 17.019], [0.203, 6.777, 12.72], [4.183, 9.732, 8.034], [5.684, 0.596, 15.451], [0.881, 2.665, 5.902], [4.234, 6.1, 5.979], [9.452, 8.905, 9.654], [9.219, 4.44, 17.86], [3.618, 7.814, 9.754], [3.542, 6.214, 9.729], [3.01, 3.944, 6.509], [10.464, 6.344, 6.658], [6.355, 4.455, 5.294], [4.367, 0.51, 7.072], [9.7, 3.463, 9.999], [1.62, 9.345, 9.587], [6.56, 5.738, 9.225], [2.219, 2.569, 6.82], [7.271, 3.165, 5.709], [0.269, 2.505, 9.156], [6.435, 8.222, 13.672], [9.401, 7.14, 5.652], [5.075, 1.674, 7.974], [3.979, 7.248, 20.067], [9.296, 10.04, 23.508], [4.084, 1.987, 20.308], [8.334, 5.685, 14.671], [5.795, 8.577, 22.114], [9.091, 5.387, 19.603], [2.296, 0.8, 21.928], [2.296, 3.325, 22.116], [7.546, 0.834, 23.883], [4.395, 8.619, 18.335], [0.579, 4.66, 19.714], [4.662, 0.78, 13.035], [7.545, 7.458, 22.404], [4.044, 6.084, 23.875], [7.112, 4.739, 19.19], [2.4, 0.49, 19.79], [2.296, 10.042, 23.509], [4.047, 8.892, 23.935], [9.294, 0.794, 21.925], [4.054, 4.787, 15.212], [7.446, 7.084, 20.311], [0.342, 1.815, 15.927], [0.084, 6.22, 15.967], [1.773, 6.631, 17.971], [9.976, 0.084, 16.454], [4.046, 0.834, 23.879], [2.296, 8.575, 22.117], [4.299, 5.686, 13.184], [5.796, 6.051, 21.922], [2.161, 5.841, 19.879], [4.045, 2.209, 22.408], [9.295, 3.32, 22.119], [5.796, 4.794, 23.504], [7.542, 3.644, 23.934], [4.044, 7.46, 22.406], [6.032, 0.619, 19.84], [7.544, 8.892, 23.931], [4.094, 3.003, 18.476], [0.598, 9.948, 19.942], [0.547, 3.641, 23.934], [4.302, 10.021, 19.85], [5.796, 10.043, 23.508], [9.297, 8.571, 22.116], [0.543, 6.082, 23.884], [9.336, 0.608, 19.837], [2.445, 1.87, 18.263], [9.299, 6.044, 21.923], [7.724, 8.322, 18.692], [2.29, 6.048, 21.925], [4.046, 3.644, 23.934], [7.636, 1.861, 20.321], [0.617, 8.417, 18.559], [0.545, 7.455, 22.409], [2.464, 9.324, 18.422], [5.676, 5.911, 19.837], [2.785, 6.409, 15.611], [0.546, 8.891, 23.935], [7.545, 6.085, 23.875], [7.658, 9.797, 20.092], [2.295, 4.792, 23.507], [7.544, 2.207, 22.409], [0.867, 7.341, 20.302], [8.243, 10.444, 15.644], [0.546, 2.206, 22.408], [5.795, 3.326, 22.113], [5.753, 5.767, 15.22], [3.924, 4.692, 19.607], [0.454, 1.933, 20.176], [5.798, 0.8, 21.927], [9.296, 4.792, 23.508], [0.543, 0.832, 23.879], [5.959, 7.108, 18.207], [7.198, 5.021, 16.709], [1.822, 2.283, 14.421], [9.069, 3.675, 13.675], [6.451, 6.288, 13.266], [0.372, 3.021, 18.013], [5.723, 1.88, 18.272], [2.219, 1.06, 12.374], [1.879, 4.262, 16.666], [2.636, 8.727, 15.08], [9.391, 7.064, 18.635], [7.69, 3.274, 15.499], [7.194, 1.616, 16.648], [6.224, 9.681, 18.03], [10.066, 5.321, 12.657], [9.919, 7.666, 13.907], [9.208, 1.465, 17.938], [6.452, 9.021, 15.529], [2.331, 4.25, 13.569], [4.357, 8.643, 16.321], [2.999, 0.477, 15.085]]}, "structure_after_r2SCAN": {"cell_angstrom": [10.5, 10.5, 29.0], "elements": "O Si O O O O O O O O O O O Si Si Si O O Si Si O O O O Si Si O Si Si O Si O Si O O O O Si O Si Si O O O Si O O O O O Si O O O O O O O Si O Si O Si O O Si Si Si Si O O O O Hf O O O Hf O O O Hf O O Hf O O Hf Hf O O Hf O O O O Hf O O O O Hf Hf O Hf O Hf Hf O Hf O O O Hf O O Hf O O Hf O O O Hf Hf O Hf O O O O Hf Hf O O Hf O O O O O Hf O O Gd Gd Gd Gd Gd O O O Lu O O Gd O O O O Lu O O O", "tags": "10011000111011110011001000001110011011000111110101101001111000011100110012112122211122112221111112212122222121121222112122112111221221122111222111111111111111111111", "positions_angstrom": [[0.391, 9.858, 11.742], [8.002, 7.991, 5.95], [7.133, 3.147, 7.321], [7.736, 6.878, 9.552], [2.257, 6.568, 13.019], [8.863, 3.274, 5.414], [6.727, 7.056, 5.564], [1.797, 2.548, 8.4], [1.568, 8.658, 16.104], [3.623, 8.873, 12.867], [5.221, 5.793, 9.984], [3.029, 1.208, 6.486], [0.69, 7.4, 11.098], [9.898, 6.652, 15.032], [0.993, 0.852, 11.788], [5.112, 0.869, 14.337], [7.755, 9.486, 5.289], [6.931, 1.698, 5.065], [3.897, 10.236, 12.114], [2.207, 5.505, 16.198], [6.109, 5.636, 7.697], [7.339, 0.576, 7.425], [0.787, 1.32, 10.262], [2.779, 5.827, 8.302], [5.842, 5.8, 6.109], [6.678, 1.872, 8.192], [9.803, 2.257, 7.869], [6.895, 0.259, 5.866], [3.369, 9.247, 9.386], [4.797, 2.469, 14.508], [3.2, 5.322, 12.521], [10.271, 7.116, 8.082], [10.006, 3.238, 6.551], [10.224, 9.109, 17.923], [4.057, 10.165, 10.511], [5.298, 10.439, 5.868], [7.426, 4.474, 9.699], [8.141, 3.23, 10.399], [10.113, 4.796, 6.997], [2.876, 5.554, 6.702], [8.895, 7.682, 8.74], [7.312, 1.991, 9.683], [7.95, 3.433, 11.98], [8.892, 7.401, 16.113], [0.476, 8.858, 10.456], [0.449, 1.838, 12.931], [8.03, 8.326, 7.535], [2.94, 5.292, 10.895], [1.516, 6.285, 6.117], [5.536, 3.877, 16.744], [0.691, 6.636, 12.532], [4.183, 9.732, 8.034], [6.426, 0.318, 15.052], [0.881, 2.665, 5.902], [4.234, 6.1, 5.979], [9.532, 8.83, 9.707], [10.026, 4.058, 17.575], [3.701, 7.724, 9.733], [3.626, 6.129, 9.691], [3.01, 3.944, 6.509], [10.464, 6.344, 6.658], [6.355, 4.455, 5.294], [4.367, 0.51, 7.072], [9.768, 3.275, 10.093], [1.722, 9.306, 9.464], [6.622, 5.727, 9.197], [2.219, 2.569, 6.82], [7.271, 3.165, 5.709], [0.312, 2.39, 9.164], [7.09, 7.912, 13.394], [9.401, 7.14, 5.652], [5.075, 1.674, 7.974], [4.83, 6.851, 19.754], [10.174, 9.592, 23.17], [4.939, 1.572, 20.005], [8.929, 5.471, 14.487], [6.673, 8.129, 21.776], [9.904, 4.99, 19.292], [3.174, 0.351, 21.59], [3.174, 2.877, 21.778], [8.424, 0.386, 23.546], [5.246, 8.23, 18.037], [1.394, 4.272, 19.442], [5.149, 0.575, 12.725], [8.423, 7.01, 22.066], [4.922, 5.636, 23.538], [7.888, 4.315, 18.887], [3.247, 0.078, 19.46], [3.174, 9.594, 23.171], [4.925, 8.444, 23.598], [10.172, 0.346, 21.587], [4.681, 4.472, 14.942], [8.289, 6.657, 19.968], [1.09, 1.337, 15.774], [0.732, 5.918, 15.677], [2.501, 6.185, 17.675], [10.701, -0.357, 16.195], [4.924, 0.386, 23.541], [3.174, 8.127, 21.779], [4.77, 5.472, 12.92], [6.674, 5.603, 21.585], [2.986, 5.42, 19.561], [4.924, 1.761, 22.071], [10.174, 2.872, 21.782], [6.674, 4.345, 23.167], [8.421, 3.196, 23.596], [4.922, 7.012, 22.068], [6.898, 0.198, 19.511], [8.423, 8.444, 23.593], [4.936, 2.605, 18.219], [1.456, 9.538, 19.622], [1.425, 3.193, 23.596], [5.152, 9.635, 19.514], [6.675, 9.595, 23.17], [10.175, 8.123, 21.778], [1.421, 5.634, 23.546], [10.173, 0.159, 19.531], [3.317, 1.489, 17.96], [10.177, 5.596, 21.585], [8.56, 7.902, 18.337], [3.168, 5.6, 21.588], [4.924, 3.195, 23.596], [8.492, 1.43, 20.006], [1.46, 8.008, 18.273], [1.423, 7.006, 22.072], [3.31, 8.907, 18.108], [6.494, 5.513, 19.531], [3.454, 6.117, 15.348], [1.424, 8.443, 23.598], [8.423, 5.637, 23.538], [8.502, 9.373, 19.755], [3.173, 4.344, 23.169], [8.422, 1.759, 22.072], [1.742, 6.938, 19.999], [8.994, 10.088, 15.328], [1.424, 1.758, 22.07], [6.674, 2.878, 21.776], [6.389, 5.366, 14.862], [4.748, 4.296, 19.339], [1.317, 1.491, 19.862], [6.676, 0.352, 21.589], [10.174, 4.343, 23.17], [1.422, 0.384, 23.542], [6.767, 6.698, 17.89], [7.823, 4.764, 16.461], [2.44, 2.041, 14.278], [9.551, 3.54, 13.409], [6.982, 5.964, 12.894], [1.158, 2.594, 17.776], [6.537, 1.484, 17.972], [2.572, 0.774, 12.267], [2.509, 3.897, 16.242], [3.396, 8.431, 14.898], [10.236, 6.666, 18.348], [8.381, 3.029, 15.245], [7.981, 1.304, 16.327], [7.057, 9.286, 17.708], [10.57, 5.184, 12.394], [10.43, 7.498, 13.736], [9.951, 1.02, 17.668], [7.179, 8.763, 15.203], [2.828, 4.033, 13.422], [5.171, 8.302, 16.031], [3.726, 0.189, 14.887]]}, "run_times": ["melt and quench of 2 cells with the learned potential PET-MAD, 64 runs (164 atoms): 1,991 to 5,593 s each on 4 vCPUs (AMD EPYC, Intel Xeon).", "r²SCAN relaxation in VASP, 128 runs (164 atoms): 2,190 to 6,919 s each on 16 vCPUs (AMD EPYC, Intel Xeon).", "a step, with no result as it stopped with an error, 8 runs: 3,705 to 4,633 s each on 16 vCPUs (AMD EPYC, Intel Xeon)."]}